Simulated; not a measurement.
{"formula": "Pd2TiSn", "space_group": "Fm-3m", "property": "relaxed structure and ground state", "method": {"name": "PBE", "program": "dft", "in_general": "The crystal is relaxed with density functional theory in a plane-wave PAW code, using PBE, a GGA functional, with spin. DFT starts from a learned potential's guess (PET-MAD or PET-OMat) where that lies near the starting structure, and from the starting structure too where the guess goes far. A few collinear magnetic orders are tried wherever a moment survives, and the relaxation keeps the starting symmetry unless such an order lowers it. All this is at 0 K, for perfectly ordered crystals, without zero-point energy, spin–orbit coupling, a Hubbard U or long-range dispersion forces."}, "structure": {"cell": {"a": 6.469}, "sites": [["Pd", "8c", 0.25, 0.25, 0.25], ["Ti", "4a", 0, 0, 0], ["Sn", "4b", 0.5, 0.5, 0.5]], "relaxed_in": "PBE", "starting_structure": "a calculated one from the Materials Cloud three-dimensional crystals database, as copied in the data set Massive Atomic Diversity", "before_relaxation": {"space_group": "Fm-3m", "cell": {"a": 6.374}, "sites": [["Pd", "8c", 0.25, 0.25, 0.25], ["Ti", "4a", 0, 0, 0], ["Sn", "4b", 0.5, 0.5, 0.5]]}}, "values": {"volume_Å3_per_atom": 16.92, "density_g_per_cm3": 9.31, "formation_energy_eV_per_atom": -0.593, "band_gap_eV": 0.0, "magnetic_order": "none"}, "notes_on_the_results": {"notes": ["Relaxed Pd₂TiSn: space group Fm-3m, 4 atoms in the primitive cell, 16.92 Å³ per atom, 9.31 g/cm³", "Neighbours: Pd has 4 Ti at 2.80 Å, 4 Sn at 2.80 Å and 6 Pd at 3.23 Å. Ti has 8 Pd at 2.80 Å and 6 Sn at 3.23 Å. Sn has 8 Pd at 2.80 Å and 6 Ti at 3.23 Å.", "Formation energy: −0.593 eV per atom, from fcc Pd (space group Fm-3m), hcp Ti (space group P6_3/mmc) and grey Sn (space group Fd-3m).", "Magnetism: no moments. No lower state came from starting with parallel or opposed spins.", "Band gap (PBE): none, so it is a metal. The density of states at the Fermi level, averaged over about 0.1 eV, is 0.63 per eV per atom."]}, "run_times": {"this_calculation": ["PBE single point, 7 runs: from 3 s (4 atoms, 5×5×5 k-mesh, spin-polarised) to 18 s (8 atoms, 256 k-points, spin-polarised, light settings) on 4 vCPUs, summing to 42 s.", "PBE relaxation, 2 runs (4 atoms, 4 steps): 4 s (8×8×8 k-mesh) and 7 s (15×15×15 k-mesh) on 4 vCPUs (AMD EPYC).", "PBE single point with band energies (4 atoms, 9×9×9 k-mesh, bands at 108 k-points): 9 s on 4 vCPUs (AMD EPYC).", "Together these used 4.1 vCPU-minutes."]}}